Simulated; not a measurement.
{"formula": "FeRhPtCu", "space_group": "F-43m", "property": "magnetic moments under pressure", "method": {"name": "r²SCAN, from cells of slightly less and more volume with the shape and atoms relaxed, at 0 K", "program": "dft", "known_error": "In our tests of r²SCAN on three strongly magnetic metals, the net moment's fall with pressure was within 12% of the measured one in two of them, but three times too small in YFe₂, and in 29 crystals whose d ln m/d ln V was 1 or more, another meta-GGA found no magnetic order in half, and typically differed by a factor of two in the rest."}, "notes": ["The values leave out spin–orbit coupling.", "The remaining notes are on the crystal's structure and ground state.", "r²SCAN puts the magnetic metals Cr, Fe and Co too low in energy beside many of their compounds, so one that has been made can seem unstable, most of all where that element is among its competing phases.", "The magnetic orders were compared without spin–orbit coupling, which is strong on Rh, and can change which is lowest.", "r²SCAN can give a metal moments that are too large, or that the real one lacks, and can choose the wrong order."], "values": {"log_moment_slope_with_log_volume": 0.28, "hydrostatic_bulk_modulus_GPa": 219}, "structure": {"cell": {"a": 5.971}, "sites": [["Fe", "4a", 0, 0, 0], ["Rh", "4c", 0.25, 0.25, 0.25], ["Pt", "4d", 0.75, 0.75, 0.75], ["Cu", "4b", 0.5, 0.5, 0.5]], "relaxed_in": "r²SCAN", "starting_structure": "a calculated one from the Alexandria database"}, "ground_state": {"method": "r²SCAN", "program": "dft", "energy_above_hull_meV_per_atom": 8, "magnetic_order": "ferromagnetic"}, "notes_on_the_results": {"notes": ["With 2% less and more volume (steps of 0.02 in ln V), and the shape and atoms relaxed, in the same magnetic order, the pressure changes by +4.59 and −4.15 GPa, which is a bulk modulus of 219 GPa.", "The integral of the spin density's size, which is 1.24 μB per atom, changes by −0.55% when squeezed and by +0.55% when stretched, so d ln m/d ln V is 0.28. The net moment changes by −0.014 and +0.015 μB per formula unit."]}, "run_times": {"this_property": ["r²SCAN relaxation in a fixed cell, 3 runs (4 atoms, 16×16×16 k-mesh, spin-polarised, 1 step): 6 to 8 s each on 16 vCPUs (AMD EPYC), summing to 21 s."]}}